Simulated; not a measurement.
{"formula": "ZrTe1.481S0.519", "space_group": "P-3m1", "property": "random alloy", "of": {"alloy": "Zr(Te1-xSx)2", "x": 0.259}, "method": {"name": "r²SCAN+rVV10 on a special quasirandom cell of 81 atoms, at 0 K and without the entropy of mixing; the gap is HSE06's without spin–orbit coupling, self-consistent on one k-point, plus what a dense mesh adds in the end members, and with degenerate band edges averaged", "program": "The DFT code, and icet 4.0 for the arrangement"}, "notes": ["Those differ slightly, which adds to the error of any difference between the runs, and can by itself fail a check.", "A point with no name holds a band edge of an end member, and in the alloy may lie on a valley's slope.", "The distances are means over each shared site's 3 nearest atoms.", "Our list of phases has no other structure of this formula, so none was compared.", "Coordinates of k are in the reciprocal axes of the conventional cell."], "structure": {"cell": {"a": 3.91, "c": 6.688}, "sites": [["Zr", "1a", 0, 0, 0], [{"Te": 0.741, "S": 0.259}, "2d", "1/3", "2/3", 0.251]], "relaxed_in": "r²SCAN+rVV10", "starting_structure": "one between the relaxed ZrTe2 and ZrS2, both begun in the structure of ZrTe2, which is a calculated one from the Materials Project"}, "values": {"band_gap_eV": 0.17, "band_gap_with_spin_orbit_eV": null, "gap_type": "indirect", "valence_top_at": "Γ", "conduction_bottom_at": "L", "least_direct_gap_at_the_points_calculated_eV": 0.99, "gaps_to_the_conduction_edge_at_other_points_eV": {"near k = (0, 0.35, 0.33)": 0.32}, "bowing_at_this_x_eV": null, "end_members_gaps_in_this_structure_eV": {"ZrS2": 1.67}, "mixing_energy_meV_per_atom": 15.3, "interaction_parameter_eV_per_shared_site": 0.12, "formation_energy_eV_per_atom": -1.233, "density_g_per_cm3": 5.57, "volume_Å3_per_atom": 29.52, "volume_above_vegards_law_percent": 3.0, "mean_nearest_neighbour_distances_Å": {"Zr–Te": 2.91, "Zr–S": 2.57}}, "ground_state": {"method": "r²SCAN+rVV10", "program": "dft", "energy_above_hull_meV_per_atom": 15}, "notes_on_the_results": {"notes": ["The gap with spin–orbit coupling has no value, since the coupling was calculated in r²SCAN+rVV10, whose gap is too small here, beside the coupling's strength in these elements, for its change to be carried over safely to HSE06.", "The bowing has no value, since ZrTe2 has no gap in this structure.", "The structure is the supercell's average, in ZrTe2's symmetry, and the atoms lie up to 0.42 Å from its sites. A learned potential took the relaxation's first steps, and DFT finished it.", "The formation energy is relative to ω-Zr (lower in r²SCAN+rVV10 than its usual form), orthorhombic S₈ and trigonal Te."], "on_the_method": {"known_error": "In our tests on 27 semiconductors to which it gave under 1 eV, HSE06 missed the measured gap by 0.2 eV on average."}}, "run_times": {"this_property": ["r²SCAN+rVV10 single point, 8 runs (3 atoms): from 5 s (144 k-points, spin-polarised) to 9 s (196 k-points, spin-polarised) on 4 vCPUs, summing to 53 s.", "r²SCAN+rVV10 relaxation, 5 runs (3 atoms): from 7 s (144 k-points, 6 steps) to 19 s (450 k-points, 7 steps) on 4 vCPUs, summing to 53 s.", "r²SCAN+rVV10 relaxation, 2 runs: 9 s (3 atoms, 2,890 k-points, 6 steps) and 2.4 min (81 atoms, 2×2×2 k-mesh, 7 steps) on 16 vCPUs (AMD EPYC).", "r²SCAN+rVV10 single point with band energies, 6 runs (3 atoms): from 3 s (27 k-points, bands at 5 k-points) to 11 s (576 k-points, bands at 943 k-points) on 4 vCPUs, summing to 45 s.", "r²SCAN+rVV10 single point with band energies (81 atoms, 1 k-point, bands at 13 k-points): 4.7 min on 16 vCPUs (Intel Xeon).", "r²SCAN+rVV10 single point with density of states (3 atoms, 1,944 k-points): 8 s on 4 vCPUs (AMD EPYC 9R45).", "r²SCAN+rVV10+SOC single point with density of states (3 atoms, 1,944 k-points): 8 s on 16 vCPUs (AMD EPYC).", "r²SCAN+rVV10+SOC single point with band energies, 2 runs (3 atoms): 4 s (27 k-points, bands at 5 k-points) and 45 s (1,944 k-points, bands at 9 k-points) on 4 vCPUs (Intel Xeon).", "r²SCAN+rVV10+SOC single point with band energies (81 atoms, 1 k-point, bands at 2 k-points): 1.8 min on 16 vCPUs (AMD EPYC).", "The learned potential PET-MAD, first guess at the structure, which DFT may not use (3 atoms): 9 s on 4 vCPUs (Intel Xeon).", "The learned potential PET-MAD, relaxations of the shaken end members, with the choice of their supercell (81 atoms): 25 s on 4 vCPUs (Intel Xeon).", "HSE06 single point with band energies (3 atoms, 196 k-points, bands at 5 k-points): 40 s on 16 vCPUs (Intel Xeon).", "HSE06 single point with band energies, 2 runs (3 atoms, bands at 5 k-points): 10 s (288 k-points) and 10 s (27 k-points) on 16 vCPUs (Intel Xeon).", "icet and the learned potential PET-MAD, search for a special quasirandom structure, and its relaxation to start DFT from (81 atoms): 31 s on 4 vCPUs (Intel Xeon).", "HSE06 single point with unfolded bands (81 atoms, 1 k-point, bands at 3 k-points): 26 min on 32 vCPUs (AMD EPYC).", "HSE06 single point with unfolded bands (81 atoms, 1 k-point, bands at 1 k-point): 14 min on 60 vCPUs (Intel Xeon).", "Together these used 30 vCPU-hours.", "Of these, the runs added for a random alloy's supercell (methods run: r²SCAN+rVV10, a learned potential, HSE06, r²SCAN+rVV10+SOC) used 30 vCPU-hours.", "A calculation may also rest on runs that weren't added for it.", "Its runs, timed or not, include those on its pure end members."]}}